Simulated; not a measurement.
{"formula": "ZnAs2O4", "space_group": "P2_1/c", "property": "phonon spectrum", "method": {"name": "harmonic phonons by finite displacements in r²SCAN+rVV10", "program": "The DFT code for the forces and phonopy 4.13 for the interpolation, with our own scripts for the force constants and sums", "known_error": "In our tests of r²SCAN on insulators without moments, the highest optical frequency at Γ, without any longitudinal shift, was typically 1.3% from the measured one (91 crystals) and the entropy at 298 K 1.2% (62), with nine in ten within about 6 and 4%, but one soft polar mode was 30% too low."}, "notes": ["The force constants are from frozen waves at 8 distinct wavevectors, on a superlattice that is at least 9 Å across. One 10.5 Å across wasn't run, since it might have passed our limits on one calculation's memory, time or number of runs.", "The LO–TO splitting is from Born charges and ε∞ found by perturbation theory with r²SCAN.", "The sums over the modes are given whether or not the crystal survives to each temperature, and leave out anharmonicity and thermal expansion.", "An instability between the calculated wavevectors could be missed, as could a weak one to a uniform strain.", "The Debye temperature is that of a Debye spectrum with the same mean frequency, and can lie far from the usual one, which rests on the sound waves.", "The dispersion's lines are in the reciprocal axes of the conventional cell, and run from Γ up to the wave that doubles the primitive cell. A point with * is interpolated, which is least sure for the lowest branches, and can make a real mode imaginary. At ζ = 0 the longitudinal modes have their shift for that direction. On a superlattice under 10 Å across, a low mode with * can be off by half or more, as one was in our test of HfVGe.", "Wavevectors q are in the reciprocal axes of the conventional cell.", "The remaining notes are on the crystal's structure and ground state.", "The gap in r²SCAN+rVV10 is typically 20 to 30% too narrow, by our tests."], "caution": "Some of these results are doubtful; see the notes after them.", "values": {"has_imaginary_modes": false, "highest_frequency_cm-1": 803, "optical_frequencies_at_gamma_cm-1": [24, 28, 44, 51, 51, 55, 61, 84, 84, 95, 97, 115, 120, 121, 122, 132, 136, 149, 150, 165, 166, 175, 177, 194, 198, 203, 204, 214, 214, 217, 220, 243, 248, 249, 255, 260, 262, 266, 267, 272, 272, 289, 293, 303, 306, 362, 364, 368, 374, 456, 462, 462, 466, 492, 493, 504, 505, 538, 539, 547, 548, 552, 553, 571, 576, 592, 592, 594, 595, 632, 634, 644, 644, 693, 756, 757, 760, 762, 794, 802, 803], "frequencies_at_zone_boundary_cm-1": {"q = (0, 0, 1/2)": [15, 15, 18, 18, 34, 34, 49, 49, 58, 58, 84, 84, 96, 96, 119, 119, 120, 120, 136, 136, 149, 149, 165, 165, 181, 181, 196, 196, 205, 205, 214, 214, 218, 218, 245, 245, 257, 257, 261, 261, 267, 267, 272, 272, 291, 291, 304, 304, 363, 363, 375, 375, 462, 462, 466, 466, 493, 493, 504, 504, 539, 539, 548, 548, 553, 553, 576, 576, 592, 592, 594, 594, 633, 633, 644, 644, 756, 756, 761, 761, 794, 794, 802, 802], "q = (1/2, 1/2, 0)": [53, 53, 55, 55, 72, 72, 75, 75, 86, 86, 87, 87, 91, 91, 92, 92, 139, 139, 146, 146, 165, 165, 172, 172, 188, 188, 195, 195, 210, 210, 221, 221, 231, 231, 236, 236, 242, 242, 246, 246, 267, 267, 269, 269, 293, 293, 296, 296, 367, 367, 372, 372, 495, 495, 496, 496, 498, 498, 499, 499, 501, 501, 504, 504, 553, 553, 555, 555, 646, 646, 647, 647, 665, 665, 666, 666, 757, 757, 758, 758, 765, 765, 768, 768], "q = (1/2, 1/2, 1/2)": [53, 53, 55, 55, 73, 73, 74, 74, 85, 85, 87, 87, 92, 92, 92, 92, 140, 140, 144, 144, 166, 166, 172, 172, 188, 188, 195, 195, 210, 210, 220, 220, 232, 232, 235, 235, 243, 243, 244, 244, 267, 267, 269, 269, 292, 292, 296, 296, 367, 367, 372, 372, 495, 495, 496, 496, 498, 498, 499, 499, 501, 501, 504, 504, 552, 552, 556, 556, 646, 646, 647, 647, 665, 665, 666, 666, 757, 757, 757, 757, 765, 765, 768, 768], "q = (0, 1/2, 1/2)": [57, 57, 62, 62, 68, 68, 74, 74, 90, 90, 98, 98, 103, 103, 108, 108, 122, 122, 124, 124, 159, 159, 161, 161, 189, 189, 201, 201, 215, 215, 222, 222, 224, 224, 231, 231, 243, 243, 246, 246, 264, 264, 266, 266, 290, 290, 291, 291, 357, 357, 357, 357, 464, 464, 467, 467, 510, 510, 511, 511, 542, 542, 544, 544, 577, 577, 591, 591, 600, 600, 600, 600, 659, 659, 665, 665, 732, 732, 739, 739, 781, 781, 802, 802], "q = (0, 1/2, 0)": [58, 58, 62, 62, 68, 68, 71, 71, 93, 93, 97, 97, 103, 103, 108, 108, 120, 120, 126, 126, 159, 159, 161, 161, 188, 188, 202, 202, 215, 215, 223, 223, 224, 224, 231, 231, 242, 242, 246, 246, 264, 264, 266, 266, 290, 290, 291, 291, 357, 357, 358, 358, 464, 464, 467, 467, 510, 510, 511, 511, 542, 542, 544, 544, 577, 577, 591, 591, 600, 600, 600, 600, 659, 659, 665, 665, 730, 730, 741, 741, 780, 780, 802, 802], "q = (1/2, 0, 0)": [60, 63, 69, 73, 73, 78, 82, 82, 87, 89, 92, 94, 111, 112, 116, 118, 121, 126, 137, 143, 144, 145, 149, 155, 200, 200, 204, 205, 207, 212, 220, 222, 222, 224, 233, 235, 243, 248, 250, 254, 262, 264, 269, 269, 279, 283, 286, 287, 361, 364, 368, 368, 491, 491, 492, 492, 496, 496, 496, 497, 514, 515, 522, 523, 547, 548, 549, 549, 621, 622, 632, 632, 684, 686, 686, 689, 750, 756, 757, 765, 771, 774, 777, 781], "q = (1/2, 0, 1/2)": [61, 61, 70, 70, 79, 79, 82, 82, 89, 89, 91, 91, 113, 113, 117, 117, 121, 121, 143, 143, 144, 144, 152, 152, 201, 201, 202, 202, 213, 213, 216, 216, 228, 228, 232, 232, 246, 246, 252, 252, 263, 263, 269, 269, 281, 281, 286, 286, 362, 362, 368, 368, 491, 491, 492, 492, 496, 496, 497, 497, 514, 514, 523, 523, 548, 548, 549, 549, 621, 621, 632, 632, 685, 685, 687, 687, 753, 753, 761, 761, 773, 773, 779, 779]}, "dispersion_cm-1": {"(ζ, 0, 0)": {"ζ = 0": [0, 0, 0, 24, 28, 45, 51, 51, 55, 61, 84, 84, 97, 99, 115, 119, 121, 122, 133, 136, 149, 150, 165, 166, 175, 177, 195, 198, 203, 204, 214, 217, 220, 223, 243, 248, 250, 255, 262, 264, 266, 267, 272, 273, 289, 293, 303, 306, 362, 364, 368, 374, 462, 462, 466, 466, 493, 504, 505, 511, 538, 539, 547, 548, 552, 553, 571, 576, 592, 594, 595, 632, 634, 644, 644, 693, 743, 756, 757, 760, 762, 794, 802, 803], "ζ = 1/4*": [40, 42, 43, 50, 57, 60, 60, 63, 86, 90, 95, 95, 99, 103, 110, 116, 128, 133, 134, 139, 143, 148, 154, 161, 183, 184, 192, 193, 201, 215, 216, 216, 223, 226, 234, 241, 246, 247, 259, 260, 267, 269, 272, 273, 282, 285, 294, 295, 361, 361, 368, 372, 467, 467, 477, 478, 507, 508, 512, 515, 525, 525, 531, 532, 547, 547, 559, 561, 607, 608, 639, 641, 652, 654, 663, 717, 726, 757, 759, 766, 767, 775, 790, 794], "ζ = 1/2": [60, 63, 69, 73, 73, 78, 82, 82, 87, 89, 92, 94, 111, 112, 116, 118, 121, 126, 137, 143, 144, 145, 149, 155, 200, 200, 204, 205, 207, 212, 220, 222, 222, 224, 233, 235, 243, 248, 250, 254, 262, 264, 269, 269, 279, 283, 286, 287, 361, 364, 368, 368, 491, 491, 492, 492, 496, 496, 496, 497, 514, 515, 522, 523, 547, 548, 549, 549, 621, 622, 632, 632, 684, 686, 686, 689, 750, 756, 757, 765, 771, 774, 777, 781]}, "(0, ζ, 0)": {"ζ = 0": [0, 0, 0, 24, 28, 44, 51, 52, 55, 61, 84, 84, 95, 97, 116, 119, 121, 122, 132, 136, 150, 151, 165, 168, 175, 177, 194, 198, 203, 204, 214, 217, 217, 220, 243, 248, 249, 255, 260, 262, 266, 270, 272, 272, 289, 294, 303, 306, 362, 364, 368, 374, 456, 462, 462, 466, 492, 493, 505, 507, 539, 540, 547, 548, 552, 571, 576, 591, 592, 594, 595, 598, 632, 644, 644, 678, 693, 756, 760, 762, 787, 794, 802, 803], "ζ = 1/4*": [31, 40, 50, 53, 53, 54, 64, 70, 72, 78, 79, 82, 105, 107, 108, 115, 119, 124, 125, 133, 149, 152, 172, 178, 180, 183, 187, 197, 200, 208, 215, 220, 220, 224, 242, 243, 244, 248, 255, 258, 264, 265, 265, 268, 288, 291, 297, 298, 357, 359, 363, 367, 460, 463, 464, 464, 498, 499, 513, 515, 537, 538, 548, 550, 570, 573, 585, 591, 593, 598, 599, 599, 650, 652, 653, 675, 701, 735, 759, 769, 771, 782, 803, 803], "ζ = 1/2": [58, 58, 62, 62, 68, 68, 71, 71, 93, 93, 97, 97, 103, 103, 108, 108, 120, 120, 126, 126, 159, 159, 161, 161, 188, 188, 202, 202, 215, 215, 223, 223, 224, 224, 231, 231, 242, 242, 246, 246, 264, 264, 266, 266, 290, 290, 291, 291, 357, 357, 358, 358, 464, 464, 467, 467, 510, 510, 511, 511, 542, 542, 544, 544, 577, 577, 591, 591, 600, 600, 600, 600, 659, 659, 665, 665, 730, 730, 741, 741, 780, 780, 802, 802]}, "(0, 0, ζ)": {"ζ = 0": [0, 0, 0, 24, 28, 44, 51, 51, 55, 61, 84, 84, 95, 97, 115, 119, 121, 122, 136, 136, 149, 150, 165, 166, 177, 184, 197, 198, 203, 204, 214, 214, 217, 220, 243, 248, 255, 258, 261, 262, 266, 267, 272, 272, 289, 293, 303, 306, 362, 364, 374, 376, 462, 462, 466, 466, 492, 493, 504, 505, 538, 539, 547, 548, 553, 553, 576, 577, 592, 593, 594, 595, 632, 634, 644, 645, 756, 757, 760, 761, 794, 795, 802, 803], "ζ = 1/4*": [8, 9, 18, 21, 25, 46, 46, 51, 56, 61, 84, 84, 95, 97, 116, 120, 121, 122, 136, 136, 149, 150, 165, 165, 178, 184, 196, 197, 204, 205, 214, 214, 217, 219, 243, 247, 255, 258, 261, 261, 267, 267, 272, 272, 290, 292, 303, 305, 362, 364, 374, 375, 462, 462, 466, 466, 492, 493, 504, 505, 538, 539, 547, 548, 553, 553, 576, 576, 592, 593, 594, 595, 632, 634, 644, 644, 756, 757, 760, 761, 794, 794, 802, 803], "ζ = 1/2": [15, 15, 18, 18, 34, 34, 49, 49, 58, 58, 84, 84, 96, 96, 119, 119, 120, 120, 136, 136, 149, 149, 165, 165, 181, 181, 196, 196, 205, 205, 214, 214, 218, 218, 245, 245, 257, 257, 261, 261, 267, 267, 272, 272, 291, 291, 304, 304, 363, 363, 375, 375, 462, 462, 466, 466, 493, 493, 504, 504, 539, 539, 548, 548, 553, 553, 576, 576, 592, 592, 594, 594, 633, 633, 644, 644, 756, 756, 761, 761, 794, 794, 802, 802]}}, "density_of_states": {"bin_width_cm-1": 50, "percent_of_modes": [2, 14, 8, 8, 12, 12, 0, 5, 0, 6, 9, 5, 5, 4, 2, 7, 1]}, "mean_frequency_cm-1": 347, "mean_frequency_by_element_cm-1": {"Zn": 181, "As": 236, "O": 445}, "debye_temperature_of_the_mean_frequency_K": 667, "widest_gap_cm-1": 80, "branch_groups": [{"branches": 48, "range_cm-1": [0, 307], "kinetic_energy_percent": {"As": 40, "O": 36, "Zn": 24}}, {"branches": 4, "range_cm-1": [356, 376], "kinetic_energy_percent": {"O": 77, "As": 21}}, {"branches": 32, "range_cm-1": [456, 803], "kinetic_energy_percent": {"O": 87, "As": 12}}], "zero_point_energy_meV_per_atom": 64.6, "vibrational_free_energy_meV_per_atom": {"50 K": 64, "100 K": 62, "200 K": 50, "298 K": 31, "600 K": -65, "1000 K": -247}, "vibrational_entropy_J_per_K_mol_atoms": {"50 K": 2.4, "100 K": 7.0, "200 K": 15.5, "298 K": 22.4, "600 K": 37.4, "1000 K": 49.5}, "isochoric_heat_capacity_J_per_K_mol_atoms": {"50 K": 4.3, "100 K": 9.2, "200 K": 15.5, "298 K": 19.1, "600 K": 23.1, "1000 K": 24.2}, "isochoric_specific_heat_at_298_K_J_per_g_K": 0.48, "mean_on_site_force_constant_N_per_m": {"Zn": 172, "As": 388, "O": 234}, "rms_displacement_along_one_axis_at_298_K_Å": {"Zn": 0.112, "As": 0.103, "O": 0.122}, "rms_displacement_along_one_axis_at_0_K_Å": {"Zn": 0.046, "As": 0.041, "O": 0.062}, "rms_displacement_by_axis_at_298_K_Å": {"Zn": {"a": 0.117, "b": 0.107, "c": 0.112}, "As": {"a": 0.101, "b": 0.102, "c": 0.106}, "O": {"a": 0.117, "b": 0.119, "c": 0.129}}}, "measured": ["Measured: highest zone-centre phonon 807 cm⁻¹ (monoclinic leiteite, single crystal, polarised Raman microscopy)."], "structure": {"cell": {"a": 4.531, "b": 4.989, "c": 17.469, "beta": 91.07}, "sites": [["Zn", "4e", 0.2452, 0.0122, 0.2487], ["As", "4e", 0.0094, 0.7267, 0.0906], ["As", "4e", 0.4926, 0.7175, 0.9068], ["O", "4e", 0.0093, 0.2346, 0.8091], ["O", "4e", 0.1097, 0.6204, 0.9117], ["O", "4e", 0.3915, 0.6295, 0.0836], ["O", "4e", 0.496, 0.2372, 0.6936]], "relaxed_in": "r²SCAN+rVV10", "starting_structure": "a measured one from the Crystallography Open Database"}, "ground_state": {"method": "r²SCAN+rVV10", "program": "dft", "energy_above_hull_meV_per_atom": 0, "magnetic_order": "none"}, "notes_on_the_results": {"notes": ["The optical frequencies at Γ are without the shift of the longitudinal modes, which takes none above the highest.", "The zone's boundary is listed only where a wave doubles the cell. The softest mode there has 50% of its kinetic energy on As, 28% on Zn and 23% on O, and moves the atoms mostly along b.", "The displacements are rough, since they rest on long waves that slide layers, chains or molecules past one another.", "The remaining notes are on the crystal's structure and ground state.", "An estimate puts this formula's other structure higher. It rests on a stored DFT result in the DFT code's r²SCAN+D4, shifted by a fit to the scale of the DFT code's r²SCAN+rVV10. Only the shift depends on a structure that a learned potential relaxed."]}, "run_times": {"this_property": ["r²SCAN+rVV10 single point, 192 runs: from 15 s (28 atoms, 64 k-points) to 85 s (56 atoms, 32 k-points) on 16 vCPUs (AMD EPYC), summing to 2.2 h.", "r²SCAN DFPT permittivity and Born charges with their ground state (28 atoms, 24 k-points, further k-points of its own for the field's response): 60 s on 4 vCPUs (AMD EPYC).", "phonopy, phonon spectrum and thermal properties from given force constants (28 atoms): 9 s on 4 vCPUs (AMD EPYC).", "phonopy, phonon density of states from given force constants (28 atoms): 4 s on 4 vCPUs (AMD EPYC).", "phonopy, phonon dispersion from given force constants (28 atoms): 2 s on 4 vCPUs (AMD EPYC).", "Together these used 35 vCPU-hours."]}}